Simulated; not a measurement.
{"formula": "ReO2", "space_group": "Pbcn", "property": "magnetic ground state among collinear orders", "method": {"name": "r²SCAN", "program": "dft", "known_error": "On insulators without a U in our tests, it told rightly whether a magnet has a net moment or is an antiferromagnet in 124 of 135, missed measured ordered moments by 0.4 μB on average, and gave an order to 9 of 22 that really have none. Its competing phases and elements may have used one too. Put on one zero, their energies agreed within 0.13 meV per atom in nine of ten, but about one magnetic run in fifty ended in another state."}, "notes": ["The moments are spins alone, and a site's is that within a sphere whose radius is about 0.4 of its atom's shortest bond. That holds only a third to three quarters of a 4d or 5d ion's spin.", "The values with spin–orbit coupling rest on a further run, with no atom moved and the spins started along c. All the others leave it out.", "The magnetic orders were compared without spin–orbit coupling, which is strong on Re, and can change which is lowest."], "caution": "Some of these results are doubtful; see the notes after them.", "values": {"magnetic_order": "antiferromagnetic", "kind_of_order_is_decided_in_this_method": true, "net_moment_μB_per_formula_unit": 0.0, "site_moments_μB": {"Re": [0.33, -0.33]}, "with_spin_orbit": {"sizes_of_spin_moments_μB": {"Re": 0.32}}, "without_it_on_the_same_k_points": {"sizes_of_spin_moments_μB": {"Re": 0.33}}, "list_of_orders": [{"order": "the ground state's order (spins opposed in all of the Re–Re pairs at 2.58 Å, none at 3.69 Å and all at 3.71 Å)", "energy_meV_per_magnetic_atom": -25}, {"order": "no moments", "energy_meV_per_magnetic_atom": 0}]}, "structure": {"cell": {"a": 4.831, "b": 5.659, "c": 4.564}, "sites": [["Re", "4c", 0, 0.1069, 0.25], ["O", "8d", 0.2584, 0.1396, 0.5907]], "relaxed_in": "r²SCAN", "starting_structure": "a measured one from the Crystallography Open Database"}, "measured": ["Measurements find no magnetic order, down to 2 K, by magnetic susceptibility and heat capacity, on a single crystal (Hirai et al., arXiv:2105.05526, 2021)."], "ground_state": {"method": "r²SCAN", "program": "dft", "energy_above_hull_meV_per_atom": 0}, "notes_on_the_results": {"notes": ["By their coarse meshes of k-points, the list's energies can be several meV off.", "Spins are opposed in all of the Re–Re pairs at 2.58 Å and in none at 3.70 Å. The spins form alternating (101) layers, 1.7 Å apart.", "This is the lowest state found from 20 collinear starts. The list's distances and energies, per Re, are from rougher runs with fewer k-points, on the structure relaxed from parallel spins. With the two compared states relaxed and with the full k-points, this state lies 25 meV per Re below the state without moments.", "Without a U, the gap in r²SCAN of a compound with moments on an open d shell can be several times too narrow."]}}